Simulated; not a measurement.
{"formula": "C3H6N4O5", "space_group": "P2_1/c", "property": "refractive index and optical absorption", "method": {"name": "r²SCAN+rVV10 by independent particles, moved to HSE06's gap, without excitons, local fields, phonons or spin–orbit coupling", "program": "dft", "known_error": "In our tests on three crystals of molecules or rare-gas atoms the refractive index was 6 to 9% too high, partly because their relaxed cells are denser than the measured ones."}, "notes": ["The onsets rest on HSE06's gap, which is too narrow in such crystals, and leave out excitons, which lower a real edge and so take back much of that error, or reverse it. In our two tests, that gap lay 0.3 and 0.4 eV above the measured edge of absorption.", "The remaining notes are on the crystal's structure and ground state.", "In a crystal of molecules, the gap in r²SCAN+rVV10 was typically 35 to 45% narrower than by G₀W₀ in our tests."], "values": {"refractive_index_at_long_wavelengths": 1.69, "electronic_permittivity": 2.85, "refractive_index_at_589_nm": 1.72, "refractive_index_at_589_nm_by_polarisation": {"at 37° from c": 1.67, "along b": 1.71, "at 13° from a": 1.77}, "birefringence_at_long_wavelengths": 0.089, "birefringence_at_589_nm": 0.1, "abbe_number": 35, "onset_of_direct_absorption_at_1_per_μm_eV": 5.2, "onset_above_band_gap_eV": 0.03, "onset_of_direct_absorption_at_10_per_μm_eV": 5.29, "direct_absorption_at_589_nm_per_μm": 0, "efficiency_of_an_ideal_solar_cell_0.5_μm_thick_by_direct_absorption_percent": 0.0}, "structure": {"cell": {"a": 5.736, "b": 16.766, "c": 7.199, "beta": 114.67}, "sites": [["C", "4e", 0.0724, 0.0642, 0.3298], ["C", "4e", 0.272, 0.195, 0.3871], ["C", "4e", 0.3429, 0.0998, 0.6638], ["H", "4e", 0.013, 0.0144, 0.2246], ["H", "4e", 0.0911, 0.5901, 0.1507], ["H", "4e", 0.1075, 0.2226, 0.4], ["H", "4e", 0.1795, 0.1232, 0.6879], ["H", "4e", 0.3696, 0.2374, 0.331], ["H", "4e", 0.4893, 0.0771, 0.805], ["O", "4e", 0.1558, 0.631, 0.7078], ["O", "4e", 0.22, 0.7159, 0.9525], ["O", "4e", 0.2627, 0.0371, 0.5188], ["O", "4e", 0.2854, 0.0366, 0.0736], ["O", "4e", 0.4642, 0.1533, 0.1225], ["N", "4e", 0.1747, 0.1277, 0.2479], ["N", "4e", 0.2954, 0.6703, 0.8559], ["N", "4e", 0.3206, 0.1038, 0.1445], ["N", "4e", 0.4436, 0.1667, 0.5901]], "relaxed_in": "r²SCAN+rVV10", "starting_structure": "a measured one from the Crystallography Open Database"}, "ground_state": {"method": "r²SCAN+rVV10", "program": "dft", "energy_above_hull_meV_per_atom": 612, "magnetic_order": "none"}, "notes_on_the_results": {"notes": ["Every transition is moved up by 1.24 eV, which makes the least direct gap 5.19 eV, as in HSE06. That is also its band gap, to within 0.02 eV.", "The transition across r²SCAN+rVV10's least direct gap, at Γ, is weak: its Kane energy 2|p|²/m is 0.02 eV, as a mean over polarisations. The first transition at that point whose mean Kane energy is 1 eV or more lies 0.55 eV higher. But absorption is strong just above that gap, so the transition across the least direct gap doesn't describe the edge.", "The polarisations' onsets lie close together: their spread, from where one reaches 1 per μm to where all do, is 0.05 eV.", "Up to 12 eV, the mean ε₂, smoothed by 0.1 eV, has peaks of 3.5 at 5.8 eV, 4.9 at 6.9 eV, 0.56 at 8.3 eV and 1.6 at 11.5 eV."]}, "run_times": {"this_property": ["HSE06 single point with band energies (72 atoms, 10 k-points, bands at 8 k-points): 48 s on 16 vCPUs (Intel Xeon).", "r²SCAN+rVV10 single point with independent-particle optics (72 atoms, 24 k-points, 297 bands, k·p interpolation between the k-points): 76 s on 16 vCPUs (Intel Xeon).", "r²SCAN+rVV10 single point with independent-particle optics (72 atoms, 24 k-points, 1 k-point for the optics, 104 empty bands): 45 s on 16 vCPUs (Intel Xeon).", "Together these used 45 vCPU-minutes."]}}